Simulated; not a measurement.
{"formula": "C4H6ClLiO6", "space_group": "P-1", "property": "Seebeck coefficient against doping and temperature", "of": {"carriers": "electrons"}, "method": {"name": "Boltzmann equation at a constant relaxation time, on HSE06's bands with spin–orbit coupling, as our own script fitted them to its levels and r²SCAN's", "program": "The DFT code and BoltzTraP2 26.3.1", "known_error": "In our only tests with gaps over 1 eV in r²SCAN, on three oxides and TiCoSb, whose gaps reach 2.2 eV, it fell short of all 14 measured coefficients, typically by a third. Our checks add no k-points between the lines that a note describes, so a value can occasionally be off by several times what they show, above all where many bands cross near an edge, as in a supercell."}, "notes": ["Each mass is that of one parabolic band with as many electrons and the same conductivity or Seebeck coefficient.", "While one sign of carrier conducts, the coefficient depends on how the relaxation time changes with energy, and not on its length. The second set of values has scattering in proportion to the density of states, which in doped crystals missed measurements by more, nearly always falling short, and sometimes had the wrong sign.", "The highest power factor is sought among the dopings of 10¹⁷ to 10²¹ per cm³ that give the coefficient the carriers' own sign, and leave the Fermi level within 0.5 eV of the gap.", "Doping only moves the Fermi level in the static crystal's bands, which is crude at 10²¹ per cm³. Phonon drag and polarons are left out, and whether the crystal can be so doped or so heated isn't calculated.", "The remaining notes are on the crystal's structure and ground state.", "The gap in r²SCAN+rVV10 is typically 20 to 30% too narrow, by our tests."], "caution": "Some of these results are doubtful; see the notes after them.", "values": {"net_doping_per_cm3": [1e+18, 1e+19, 1e+20, 1e+21], "seebeck_coefficient_microvolt_per_K": {"300 K": [-708, -510, -312, -126], "600 K": [-768, -570, -371, -173], "900 K": [-788, -589, -390, -188]}, "seebeck_coefficient_with_scattering_by_density_of_states_microvolt_per_K": {"300 K": [-688, -489, -291, -104], "600 K": [-756, -557, -360, -166], "900 K": [-782, -584, -385, -185]}, "seebeck_coefficient_by_axis_microvolt_per_K": {"best conducting": {"300 K": [-716, -517, -320, -133], "600 K": [-774, -576, -378, -178], "900 K": [-792, -593, -395, -192]}, "second": {"300 K": [-673, -475, -275, -72], "600 K": [-720, -521, -322, -122], "900 K": [-748, -549, -350, -149]}, "third": {"300 K": [-670, -471, -274, null], "600 K": [null, null, null, null], "900 K": [null, null, null, null]}}, "conductivity_over_relaxation_time_1e18_per_ohm_m_s": {"300 K": [0.0051, 0.051, 0.51, 4.6], "600 K": [0.0043, 0.043, 0.42, 4.0], "900 K": [0.0036, 0.036, 0.36, 3.3]}, "conductivity_over_relaxation_time_by_axis_1e18_per_ohm_m_s": {"best conducting": {"300 K": [0.013, 0.13, 1.3, 12], "600 K": [0.011, 0.11, 1.1, 11], "900 K": [0.0097, 0.097, 0.97, 9.2]}, "second": {"300 K": [0.0023, 0.023, 0.22, 1.6], "600 K": [0.0014, 0.013, 0.13, 1.0], "900 K": [0.00092, 0.0092, 0.09, 0.74]}, "third": {"300 K": [0.00031, 0.0031, 0.03, null], "600 K": [null, null, null, null], "900 K": [null, null, null, null]}}, "fermi_level_above_the_conduction_band_bottom_eV": {"300 K": [-0.16, -0.1, -0.04, 0.04], "600 K": [-0.36, -0.24, -0.12, 0.01], "900 K": [-0.58, -0.4, -0.22, -0.03]}, "conductivity_mass_in_electron_masses": {"300 K": [5.5, 5.5, 5.5, 6.1], "600 K": [6.6, 6.6, 6.6, 7.1], "900 K": [7.8, 7.8, 7.9, 8.4]}, "seebeck_mass_in_electron_masses": {"300 K": [5.3, 5.3, 5.2, 4.8], "600 K": [4.2, 4.2, 4.2, 3.8], "900 K": [3.3, 3.3, 3.2, 2.9]}, "highest_power_factor_over_relaxation_time_1e10_W_per_m_K2_s": {"300 K": 7.8, "600 K": 12, "900 K": 12}, "doping_at_that_power_factor_per_cm3": {"300 K": 6e+20, "600 K": 9e+20, "900 K": 9e+20}, "seebeck_coefficient_at_that_power_factor_microvolt_per_K": {"300 K": -166, "600 K": -183, "900 K": -195}, "gap_of_these_bands_eV": 7.08}, "structure": {"cell": {"a": 4.95, "b": 7.868, "c": 9.58, "alpha": 88.69, "beta": 81.65, "gamma": 73.31}, "sites": [["Li", "2i", 0.0702, 0.1236, 0.4063], ["H", "2i", -0.0015, 0.2229, 0.0316], ["H", "2i", 0.0212, 0.4683, 0.8745], ["H", "2i", 0.1891, 0.3955, 0.6252], ["H", "2i", 0.3311, 0.0861, 0.9445], ["H", "2i", 0.3895, 0.3788, 0.8855], ["H", "2i", 0.4621, 0.209, 0.6644], ["C", "2i", 0.0572, 0.171, 0.706], ["C", "2i", 0.1394, 0.1927, 0.9319], ["C", "2i", 0.2039, 0.3504, 0.8544], ["C", "2i", 0.2441, 0.2903, 0.7007], ["O", "2i", 0.0108, 0.8781, 0.1643], ["O", "2i", 0.0303, 0.8844, 0.3926], ["O", "2i", 0.1848, 0.7171, 0.7022], ["O", "2i", 0.3371, 0.4606, 0.3497], ["O", "2i", 0.4485, 0.1468, 0.3584], ["O", "2i", 0.4919, 0.2879, 0.1383], ["Cl", "2i", 0.4806, 0.7026, 0.7151]], "relaxed_in": "r²SCAN+rVV10", "starting_structure": "a measured one from the Crystallography Open Database"}, "ground_state": {"method": "r²SCAN+rVV10", "program": "dft", "energy_above_hull_meV_per_atom": 595, "magnetic_order": "none"}, "notes_on_the_results": {"notes": ["The electrons are so heavy that they may hop rather than move in bands, which the calculation assumes.", "The bands are r²SCAN's, corrected by a fit to HSE06's own levels at 38 k-points. Near the edges the fit misses a point that is left out of it by about 4 meV, on average.", "The bands have a gap of 7.08 eV, against a gap of 5.72 eV in r²SCAN with spin–orbit coupling.", "Within 0.3 eV of their bottom, the conduction bands have minima at the zone-boundary point k = (0.5, 0.5, 0.5) (one valley) and at the zone-boundary point k = (0.5, 0, 0.5) (one valley, 0.08 eV higher). Here k is in the reciprocal axes of the conventional cell. Valleys with a barrier of under 15 meV between them count as one. Where two bands cross, the interpolation can make the crossing look like a valley.", "The sums count the calculated bands' states within 1.2 eV of the band edges, with BoltzTraP2's limit on the Fermi function's argument (fd._FD_XMAX) set to 60. For the second set, our script finds the mean squared velocity at each energy in bins of 0.005 meV, on up to eight randomly shifted k-meshes.", "BoltzTraP2 interpolated the bands from 772 k-points that symmetry leaves distinct, and misses further points near the edges by about 1 meV. The crystal's lattice planes lie up to 9.5 Å apart, so each k-point near a band edge was put on a line of 16 across the zone, at right angles to those planes. As a check, the sums were repeated with lines of half as many, and with a Fourier series that is smoother from one line to the next, each time with other random shifts. That changes the given tables of Seebeck coefficients and conductivities by 1% or less, with a coefficient's size taken as at least 86 μV/K and at most 500. The values along an axis are null wherever it conducts under 2% as well as the best, since the fit's errors of a few meV can exceed the bands' own dispersion along it.", "The values without an axis are for grains of all orientations side by side. In so low a symmetry the axes are the conductivity's principal ones, which are found anew at each doping and temperature. It can conduct under 5% as well along the third as it does at best, so the coefficient there is of little use."]}, "run_times": {"this_property": ["r²SCAN single point, 2 runs (36 atoms): 8 s (30 k-points) and 14 s (112 k-points) on 16 vCPUs (AMD EPYC).", "r²SCAN single point with band energies, 2 runs (36 atoms, 30 k-points): 14 s (bands at 69 k-points) and 17 s (bands at 116 k-points) on 16 vCPUs (AMD EPYC).", "r²SCAN+SOC single point with band energies, 4 runs (36 atoms, 30 k-points): from 12 s (bands at 8 k-points) to 94 s (bands at 108 k-points) on 16 vCPUs, summing to 3.9 min.", "Gaussian-process model of a hybrid's correction to the bands, 3 runs: 1 to 2 s each on 4 vCPUs (Intel Xeon), summing to 5 s.", "HSE06+SOC single point with band energies, 2 runs (36 atoms, 12 k-points, light settings): 4.0 min (bands at 12 k-points) and 4.0 min (bands at 18 k-points) on 16 vCPUs (Intel Xeon).", "r²SCAN+SOC single point with band energies, 6 runs (36 atoms, 30 k-points): from 62 s (bands at 107 k-points) to 2.7 min (bands at 106 k-points) on 16 vCPUs (Intel Xeon), summing to 8.6 min.", "BoltzTraP2, band interpolation and Boltzmann transport, 3 runs (36 atoms, 14 bands): from 31 s (388 irreducible k-points) to 43 s (772 irreducible k-points) on 4 vCPUs (Intel Xeon), summing to 1.9 min.", "BoltzTraP2, band interpolation and search for valleys (36 atoms, 14 bands, 139 irreducible k-points): 3 s on 4 vCPUs (Intel Xeon).", "Together these used 5.8 vCPU-hours."]}}